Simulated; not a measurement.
{"formula": "Ca17Mg11Al", "space_group": "Cm", "property": "orbital make-up of the electronic states", "method": {"name": "r²SCAN, with Löwdin's projections of the states", "program": "our DFT code", "known_error": "In our tests on 61 crystals, our DFT code and VASP agreed within 0.05 eV on a centre and 1 point on a share nine times in ten, but another choice of orbitals often changes a share by 10 to 60% of itself, and typically moves a centre by 0.1 eV, or by 0.3 for an early metal's d and 0.7 for a metal's p."}, "notes": ["Our DFT code projects the states on free atoms' orbitals, made orthogonal by Löwdin's method, and our own script averages over energy, so counts and shares are approximate."], "caution": "Some of these results are doubtful; see the notes after them.", "structure": {"cell": {"a": 12.393, "b": 17.209, "c": 10.695, "beta": 122.99}, "sites": [["Ca", "2a", 0, 0, 0], ["Ca", "2a", 0.0091, 0, 0.4079], ["Ca", "2a", 0.309, 0, 0.0621], ["Ca", "2a", 0.3286, 0, 0.7248], ["Ca", "2a", 0.7096, 0, 0.3953], ["Ca", "4b", 0.1028, 0.205, 0.0339], ["Ca", "4b", 0.2651, 0.3704, 0.7074], ["Ca", "4b", 0.311, 0.2999, 0.4064], ["Ca", "4b", 0.3457, 0.3624, 0.0988], ["Ca", "4b", 0.4745, 0.1649, 0.2941], ["Ca", "4b", 0.4898, 0.1729, 0.7121], ["Mg", "2a", 0.4928, 0, 0.5204], ["Mg", "4b", 0.0685, 0.4101, 0.0547], ["Mg", "4b", 0.0466, 0.0918, 0.7223], ["Mg", "4b", 0.1431, 0.1841, 0.5399], ["Mg", "4b", 0.23, 0.0925, 0.35], ["Mg", "4b", 0.3053, 0.1876, 0.8915], ["Al", "2a", 0.6545, 0, 0.8607]], "relaxed_in": "r²SCAN", "starting_structure": "a calculated one from the Alexandria database"}, "values": {"filled_shells": null, "shares_at_the_fermi_level_percent": null}, "ground_state": {"method": "r²SCAN", "program": "our DFT code", "energy_above_hull_meV_per_atom": 59, "magnetic_order": "ferrimagnetic"}, "notes_on_the_results": {"notes": ["A run for this analysis departs from the ground state's: a moment differs by 0.21 μB. So one of the two isn't converged, or they are in different states. For that reason its figures, which follow, don't count as the crystal's values. Filled states per atom, of the shells that this analysis covers, with their centre, and in brackets their mean energies around the 10% and the 90% mark: Al 3p, 3.7 electrons at −1.48 eV (−3.19 to −0.38). Energies are from the Fermi level, and states are counted down to −17 eV. A shell may have gaps between its marks, and a little weight in a distant band can pull either one far out.", "A run for this analysis departs from the ground state's: a moment differs by 0.21 μB. So one of the two isn't converged, or they are in different states. For that reason its figures, which follow, don't count as the crystal's values. States at the Fermi level, per eV and per atom of each element: Ca 3d 0.729 and Al 3p 0.583. So the states there are 57% Ca 3d, 3% Al 3p and 41% in other orbitals. The d shell of Ca is wide enough to take in part of its neighbours' states, so its share can be too high. All the states, of both spins, per eV and atom: 0.752 at the Fermi level. Below it they average 0.721 over 0.3 eV and 0.620 over 1.5 eV, and above it 0.868 and 0.976. Within 1.5 eV of the Fermi level, and averaged over about 0.1 eV, that density is highest (1.10) at +0.50 eV. It is lowest (0.42) at the lower end of that range.", "The remaining notes are on the crystal's structure and ground state.", "The crystal's relaxation moved far from the starting structure.", "DFT often gives a metal weak moments that the real one lacks, so this one's may not be real."]}, "run_times": {"this_property": ["Our DFT code, r²SCAN single point with density of states, 8 runs (29 atoms, 8×8×8 k-mesh for the density of states, spin-polarised): from 24 min (4×4×4 k-mesh) to 74 min (6×6×6 k-mesh) on 16 vCPUs, summing to 4.9 h.", "Of these, the runs added for the analysis of the shells (methods run: r²SCAN) used 46 vCPU-hours.", "Of these, the runs added for the analysis of the Fermi level (methods run: r²SCAN) used 32 vCPU-hours.", "A calculation may also rest on runs that weren't added for it."]}}